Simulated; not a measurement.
{"formula": "Ca3PdAu8", "space_group": "R3m", "property": "plasma frequency and Fermi velocity", "method": {"name": "r²SCAN", "program": "The DFT code and BoltzTraP2 26.3.1", "known_error": "In our tests on 28 metals, its plasma frequencies missed the measured ones by 13% in the median and were mostly too high, most of all in the magnets Fe and FeSn, at 1.7 and 2.6 times the measured."}, "notes": ["BoltzTraP2 interpolated the bands from 5538 irreducible k-points. The sums over the Fermi surface are at 300 K, without spin–orbit coupling. The plasma frequency is Drude's, unscreened. All electrons are taken to have one mean free path λ, which isn't calculated. Correlations that make electrons heavier are left out."], "values": {"plasma_frequency_eV": 4.85, "rms_fermi_velocity_1e5_m_per_s": 7.48, "resistivity_times_mean_free_path_1e-16_ohm_m2": 17.1, "lowest_plasma_frequency_eV": 4.81, "highest_plasma_frequency_eV": 4.86, "resistivity_times_mean_free_path_along_best_axis_1e-16_ohm_m2": 16.7, "resistivity_times_mean_free_path_along_worst_axis_1e-16_ohm_m2": 17.9}, "structure": {"cell": {"a": 5.551, "c": 27.39}, "sites": [["Ca", "3a", 0, 0, 0], ["Ca", "3a", 0, 0, 0.1306], ["Ca", "3a", 0, 0, 0.5224], ["Pd", "3a", 0, 0, 0.6412], ["Au", "3a", 0, 0, 0.32], ["Au", "3a", 0, 0, 0.82], ["Au", "9b", 0.1665, 0.8335, 0.4033], ["Au", "9b", 0.1679, 0.8321, 0.9037]], "relaxed_in": "r²SCAN", "starting_structure": "a calculated one from the Alexandria database"}, "ground_state": {"method": "r²SCAN", "program": "dft", "energy_above_hull_meV_per_atom": 68, "magnetic_order": "none"}, "notes_on_the_results": {"notes": ["The plasma frequency is 4.86 eV in the ab plane and 4.81 along c, with a root mean square of 4.85. On their own k-mesh, these sums have 0.33 states per eV and atom at the Fermi level.", "The resistivity times λ is 16.7 × 10⁻¹⁶ Ω m² in the ab plane and 17.9 along c, with a harmonic mean of 17.1."]}, "run_times": {"this_property": ["r²SCAN single point with band energies (12 atoms, 196 k-points, bands at 42 k-points): 68 s on 4 vCPUs (Intel Xeon).", "r²SCAN single point with band energies, 16 runs (12 atoms, 196 k-points): from 22 s (bands at 98 k-points) to 2.5 min (bands at 320 k-points) on 16 vCPUs (Intel Xeon), summing to 22 min.", "BoltzTraP2, band interpolation and Boltzmann transport, 5 runs (12 atoms, 7 bands): from 6 s (42 irreducible k-points) to 25 s (1,794 irreducible k-points) on 4 vCPUs (AMD EPYC), summing to 55 s.", "BoltzTraP2, band interpolation and Boltzmann transport (12 atoms, 7 bands, 5,538 irreducible k-points): 2.0 min on 32 vCPUs (AMD EPYC).", "Together these used 7.1 vCPU-hours."]}}